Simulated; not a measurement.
{"series": "The ions of WH₄₋ₙClₙ, in the gas", "what_changes": "the number of H ligands that Cl replaces, n", "about": "These values are gathered from the members' own records, and the series may have further members that aren't given here. A pair of members is compared in the methods that have both. The methods disagree on it if two put it in opposite orders, each by more than any stated margin, and it's otherwise too close to tell if one is within that margin. Signs are counted likewise. A percentage is null where the mean size is within the margin. Agreement between methods doesn't show that they're right.", "quantities": [{"quantity": "the vertical ionisation energy, in eV", "methods_and_checks": ["Single points in PySCF, in a triple-zeta basis with diffuse functions (quadruple zeta for CCSD(T)), on ωB97X-D3(BJ) structures, with a shared spin–orbit shift and, unless the value is vertical, zero-point energy. A member may never have been made. The check that follows covers only the members that are marked as within it. On 24 measured vertical ionisation energies of transition metals' compounds (d⁰ and d¹⁰ halides and oxides, metallocenes and two carbonyls), ωB97M-V is off by a mean of 0.22 eV (2.3%), which passes the limit of 5% that was set beforehand, as do its trends."], "members": [{"member": "WH4", "ωB97M-V": 8.93, "PBE0-D3(BJ)": 8.95, "r²SCAN-D4": 9.02, "B2GP-PLYP-D3(BJ)": 8.9, "CCSD(T)": 8.89}, {"member": "WH2Cl2", "ωB97M-V": 8.55, "PBE0-D3(BJ)": 8.49, "r²SCAN-D4": 8.38, "B2GP-PLYP-D3(BJ)": 8.37, "CCSD(T)": 8.41}, {"member": "WHCl3", "ωB97M-V": 8.54, "PBE0-D3(BJ)": 8.44, "r²SCAN-D4": 8.28, "B2GP-PLYP-D3(BJ)": 8.3, "CCSD(T)": 8.4}, {"member": "WCl4", "ωB97M-V": 8.52, "PBE0-D3(BJ)": 8.37, "r²SCAN-D4": 8.2, "B2GP-PLYP-D3(BJ)": 8.2, "CCSD(T)": 8.32}], "agreement": {"margin": 0.05, "all methods": {"on_each_member's_sign": {"agree": 4, "disagree": 0}, "on_each_pair's_order": {"agree": 3, "disagree": 0, "too_close_to_tell": 3}}, "PBE0-D3(BJ) against ωB97M-V": {"on_each_member's_sign": {"agree": 4, "disagree": 0}, "on_each_pair's_order": {"agree": 3, "disagree": 0, "too_close_to_tell": 3}, "mean_difference": -0.0725, "mean_absolute_difference_as_percent_of_the_mean_size": 1.0, "mean_absolute_difference_in_changes_between_members_as_percent_of_their_mean_size": 44.4}, "r²SCAN-D4 against ωB97M-V": {"on_each_member's_sign": {"agree": 4, "disagree": 0}, "on_each_pair's_order": {"agree": 3, "disagree": 0, "too_close_to_tell": 3}, "mean_difference": -0.165, "mean_absolute_difference_as_percent_of_the_mean_size": 2.4, "mean_absolute_difference_in_changes_between_members_as_percent_of_their_mean_size": 106.5}, "B2GP-PLYP-D3(BJ) against ωB97M-V": {"on_each_member's_sign": {"agree": 4, "disagree": 0}, "on_each_pair's_order": {"agree": 3, "disagree": 0, "too_close_to_tell": 3}, "mean_difference": -0.192, "mean_absolute_difference_as_percent_of_the_mean_size": 2.2, "mean_absolute_difference_in_changes_between_members_as_percent_of_their_mean_size": 75.0}, "CCSD(T) against ωB97M-V": {"on_each_member's_sign": {"agree": 4, "disagree": 0}, "on_each_pair's_order": {"agree": 3, "disagree": 0, "too_close_to_tell": 3}, "mean_difference": -0.13, "mean_absolute_difference_as_percent_of_the_mean_size": 1.5, "mean_absolute_difference_in_changes_between_members_as_percent_of_their_mean_size": 38.7}}}, {"quantity": "the adiabatic ionisation energy, in eV", "methods_and_checks": ["Single points in PySCF, in a triple-zeta basis with diffuse functions (quadruple zeta for CCSD(T)), on ωB97X-D3(BJ) structures, with a shared spin–orbit shift and, unless the value is vertical, zero-point energy. A member may never have been made. Each ion has the lowest form that any start reached. Other isomers weren't searched for, and may lie lower. The check that follows covers only the members that are marked as within it. On 23 measured adiabatic ionisation energies of transition metals' compounds (small oxides, carbonyls, Cp compounds and three monofluorides), ωB97M-V is off by a mean of 0.22 eV (2.9%), which passes the limit of 5% that was set beforehand, as do its trends."], "members": [{"member": "WH4", "ωB97M-V": 8.9, "PBE0-D3(BJ)": 8.94, "r²SCAN-D4": 9.01, "B2GP-PLYP-D3(BJ)": 8.88, "CCSD(T)": 8.9}, {"member": "WH2Cl2", "ωB97M-V": 8.24, "PBE0-D3(BJ)": 8.18, "r²SCAN-D4": 8.11, "B2GP-PLYP-D3(BJ)": 8.08, "CCSD(T)": 8.14}, {"member": "WHCl3", "ωB97M-V": 8.32, "PBE0-D3(BJ)": 8.21, "r²SCAN-D4": 8.09, "B2GP-PLYP-D3(BJ)": 8.11, "CCSD(T)": 8.23}, {"member": "WCl4", "ωB97M-V": 8.25, "PBE0-D3(BJ)": 8.09, "r²SCAN-D4": 7.96, "B2GP-PLYP-D3(BJ)": 7.98, "CCSD(T)": 8.13}], "agreement": {"margin": 0.05, "all methods": {"on_each_member's_sign": {"agree": 4, "disagree": 0}, "on_each_pair's_order": {"agree": 4, "disagree": 0, "too_close_to_tell": 2}}, "PBE0-D3(BJ) against ωB97M-V": {"on_each_member's_sign": {"agree": 4, "disagree": 0}, "on_each_pair's_order": {"agree": 4, "disagree": 0, "too_close_to_tell": 2}, "mean_difference": -0.0725, "mean_absolute_difference_as_percent_of_the_mean_size": 1.1, "mean_absolute_difference_in_changes_between_members_as_percent_of_their_mean_size": 31.7}, "r²SCAN-D4 against ωB97M-V": {"on_each_member's_sign": {"agree": 4, "disagree": 0}, "on_each_pair's_order": {"agree": 4, "disagree": 0, "too_close_to_tell": 2}, "mean_difference": -0.135, "mean_absolute_difference_as_percent_of_the_mean_size": 2.3, "mean_absolute_difference_in_changes_between_members_as_percent_of_their_mean_size": 63.4}, "B2GP-PLYP-D3(BJ) against ωB97M-V": {"on_each_member's_sign": {"agree": 4, "disagree": 0}, "on_each_pair's_order": {"agree": 4, "disagree": 0, "too_close_to_tell": 2}, "mean_difference": -0.165, "mean_absolute_difference_as_percent_of_the_mean_size": 2.0, "mean_absolute_difference_in_changes_between_members_as_percent_of_their_mean_size": 39.0}, "CCSD(T) against ωB97M-V": {"on_each_member's_sign": {"agree": 4, "disagree": 0}, "on_each_pair's_order": {"agree": 5, "disagree": 0, "too_close_to_tell": 1}, "mean_difference": -0.0775, "mean_absolute_difference_as_percent_of_the_mean_size": 0.9, "mean_absolute_difference_in_changes_between_members_as_percent_of_their_mean_size": 18.0}}}, {"quantity": "the adiabatic electron affinity, in eV", "methods_and_checks": ["Single points in PySCF, in a triple-zeta basis with diffuse functions (quadruple zeta for CCSD(T)), on ωB97X-D3(BJ) structures, with a shared spin–orbit shift and, unless the value is vertical, zero-point energy. A member may never have been made. Each ion has the lowest form that any start reached. Other isomers weren't searched for, and may lie lower. The check that follows covers only the members that are marked as within it. On 36 measured adiabatic electron affinities of transition metals' compounds (mostly oxides and carbonyls, with only two halides), ωB97M-V is off by a mean of 0.20 eV (9.8%), which passes the limit of 12% that was set beforehand, as do its trends."], "members": [{"member": "WH4", "ωB97M-V": 0.96, "PBE0-D3(BJ)": 0.96, "r²SCAN-D4": 0.88, "B2GP-PLYP-D3(BJ)": 0.88, "CCSD(T)": 1.02}, {"member": "WH2Cl2", "ωB97M-V": 1.82, "PBE0-D3(BJ)": 1.75, "r²SCAN-D4": 1.67, "B2GP-PLYP-D3(BJ)": 1.7, "CCSD(T)": 1.83}, {"member": "WHCl3", "ωB97M-V": 1.94, "PBE0-D3(BJ)": 1.82, "r²SCAN-D4": 1.73, "B2GP-PLYP-D3(BJ)": 1.78, "CCSD(T)": 1.9}, {"member": "WCl4", "ωB97M-V": 2.3, "PBE0-D3(BJ)": 2.12, "r²SCAN-D4": 1.97, "B2GP-PLYP-D3(BJ)": 2.1, "CCSD(T)": 2.26}], "agreement": {"margin": 0.05, "all methods": {"on_each_member's_sign": {"agree": 4, "disagree": 0}, "on_each_pair's_order": {"agree": 6, "disagree": 0}}, "PBE0-D3(BJ) against ωB97M-V": {"on_each_member's_sign": {"agree": 4, "disagree": 0}, "on_each_pair's_order": {"agree": 6, "disagree": 0}, "mean_difference": -0.0925, "mean_absolute_difference_as_percent_of_the_mean_size": 5.3, "mean_absolute_difference_in_changes_between_members_as_percent_of_their_mean_size": 14.3}, "r²SCAN-D4 against ωB97M-V": {"on_each_member's_sign": {"agree": 4, "disagree": 0}, "on_each_pair's_order": {"agree": 6, "disagree": 0}, "mean_difference": -0.192, "mean_absolute_difference_as_percent_of_the_mean_size": 11.0, "mean_absolute_difference_in_changes_between_members_as_percent_of_their_mean_size": 19.6}, "B2GP-PLYP-D3(BJ) against ωB97M-V": {"on_each_member's_sign": {"agree": 4, "disagree": 0}, "on_each_pair's_order": {"agree": 6, "disagree": 0}, "mean_difference": -0.14, "mean_absolute_difference_as_percent_of_the_mean_size": 8.0, "mean_absolute_difference_in_changes_between_members_as_percent_of_their_mean_size": 9.7}, "CCSD(T) against ωB97M-V": {"on_each_member's_sign": {"agree": 4, "disagree": 0}, "on_each_pair's_order": {"agree": 6, "disagree": 0}, "mean_difference": -0.0025, "mean_absolute_difference_as_percent_of_the_mean_size": 2.1, "mean_absolute_difference_in_changes_between_members_as_percent_of_their_mean_size": 8.5}}}, {"quantity": "the peak of the total cross section for ionisation by electrons, in Å²", "methods_and_checks": ["The binary-encounter-Bethe (BEB) model, on PySCF's Hartree–Fock orbitals with its threshold moved to DFT's ionisation energy, or on G₀W₀'s levels from ωB97X-D3(BJ). Both have core potentials beyond Ne. On 1 measured peak cross section of a transition metal's compound, BEB on Hartree–Fock's levels is off by 0.30 Å² (2.0%), but that is too few to judge."], "members": [{"member": "WH4", "BEB on Hartree–Fock's levels": 7.36, "BEB on G₀W₀'s levels": 7.99}, {"member": "WH2Cl2", "BEB on Hartree–Fock's levels": 11.4, "BEB on G₀W₀'s levels": 13.1}, {"member": "WHCl3", "BEB on Hartree–Fock's levels": 13.9, "BEB on G₀W₀'s levels": 15.8}, {"member": "WCl4", "BEB on Hartree–Fock's levels": 16.0, "BEB on G₀W₀'s levels": 18.6}], "agreement": {"BEB on G₀W₀'s levels against BEB on Hartree–Fock's levels": {"on_each_member's_sign": {"agree": 4, "disagree": 0}, "on_each_pair's_order": {"agree": 6, "disagree": 0}, "mean_difference": 1.71, "mean_absolute_difference_as_percent_of_the_mean_size": 14.0, "mean_absolute_difference_in_changes_between_members_as_percent_of_their_mean_size": 21.5}}}, {"quantity": "the mean static electronic polarisability, in Å³", "methods_and_checks": ["ωB97M-V without its VV10 term, in PySCF, with all electrons in x2c-TZVPPall and diffuse functions. The polarisability is the electronic part alone, from the dipole in small static fields. The check that follows covers only the members that are marked as within it. On 16 measured polarisabilities (of hydrides, halides, three metallocenes and OsO4), ωB97M-V is off by a mean of 0.31 Å³ (3.6%), which passes the limit of 6% that was set beforehand, as do its trends."], "members": [{"member": "WH4", "ωB97M-V": 7.2}, {"member": "WH2Cl2", "ωB97M-V": 10.9}, {"member": "WHCl3", "ωB97M-V": 12.7}, {"member": "WCl4", "ωB97M-V": 15.3}]}]}